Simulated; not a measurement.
{"formula": "Ba2Sr6RhAu", "space_group": "Fm-3m", "property": "magnetic moments under pressure", "method": {"name": "r²SCAN, from cells of slightly less and more volume with the shape and atoms relaxed, at 0 K", "program": "dft", "known_error": "In our tests of r²SCAN on three strongly magnetic metals, the net moment's fall with pressure was within 12% of the measured one in two of them, but three times too small in YFe₂, and in 29 crystals whose d ln m/d ln V was 1 or more, another meta-GGA found no magnetic order in half, and typically differed by a factor of two in the rest."}, "notes": ["The values leave out spin–orbit coupling.", "The remaining notes are on the crystal's structure and ground state.", "r²SCAN can give a metal moments that are too large, or that the real one lacks, and can choose the wrong order."], "values": {"log_moment_slope_with_log_volume": 2.96, "hydrostatic_bulk_modulus_GPa": 19.2}, "structure": {"cell": {"a": 12.304}, "sites": [["Ba", "8c", 0.25, 0.25, 0.25], ["Sr", "24e", 0.2427, 0, 0], ["Rh", "4a", 0, 0, 0], ["Au", "4b", 0.5, 0.5, 0.5]], "relaxed_in": "r²SCAN", "starting_structure": "a calculated one from the Alexandria database"}, "ground_state": {"method": "r²SCAN", "program": "dft", "energy_above_hull_meV_per_atom": 29, "magnetic_order": "ferromagnetic"}, "notes_on_the_results": {"notes": ["With 2% less and more volume (steps of 0.02 in ln V), and the shape and atoms relaxed, in the same magnetic order, the pressure changes by +0.40 and −0.37 GPa, which is a bulk modulus of 19.2 GPa.", "The integral of the spin density's size, which is 0.16 μB per atom, changes by −5.58% when squeezed and by +6.27% when stretched, so d ln m/d ln V is 2.96. The net moment changes by −0.008 and +0.008 μB per formula unit."]}, "run_times": {"this_property": ["r²SCAN relaxation in a fixed cell, 3 runs (10 atoms, 6×6×6 k-mesh, spin-polarised): from 17 s (2 steps) to 28 s (3 steps) on 16 vCPUs (AMD EPYC), summing to 70 s."]}}